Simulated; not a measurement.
{"material": "amorphous Si₄O₅N₂", "defect": "Nb in place of Si", "method": "These results are calculated by density functional theory, in the hybrid HSE06 unless a key names another functional. The film is modelled by 6 periodic cells, with no surface, which were chosen from 32 for a low energy, a wide gap and few dangling bonds. First learned NEP potentials quenched them from the melt at about 4 K/ps and a chosen density, with springs against gas molecules, and the learned PET-MAD-S 1.6 annealed those. r²SCAN then aged each by keeping whichever of over 100 local disturbances lowered it, and r²SCAN+rVV10 relaxed it to zero stress. Plain r²SCAN then relaxed its atoms once more. Each site is a random Si atom of a cell. The film only relaxes about the defect, and isn't melted or annealed with it, so an impurity that was there during growth may be bonded otherwise. Our plane-wave PAW DFT code relaxed each charge at fixed volume and spin, first in r²SCAN (500 eV) from distorted starts and from the neighbouring charges' structures, and then in HSE06 (450 eV) from the best of those, at the k-point (¼, ¼, ¼), with Γ too for the band edges. Spin–orbit coupling and zero-point motion are left out. Charged cells have Kumagai and Oba's correction, and vertical levels that of Gake et al., both in our own code, with the film's dielectric constants from perturbation theory in r²SCAN, at Γ in one to three of its cells.", "known_error": "In our tests, mostly on vacancies, H and main-group guests in oxides and nitrides, a site's thermodynamic level in HSE06 moved by 0.05 eV in VASP at the same structures (root mean square), by 0.2 in a cell four times as large, and by 0.2 with 60% more starts, which moved a mean of six sites by 0.1. Most hardly moved, and a few by 1 eV or more. Those starts moved HSE06's vertical levels by 0.4 eV, and formation energies in both HSE06 and r²SCAN by 0.2, apart from two sites in Si₃N₄. Where we compared them, HSE06's gaps of such cells lay from about 1.5 eV under measured ones (SiO₂ and AlN) to about 1 over (Nb₂O₅), so whether a level near an edge is in a real film's gap isn't settled.", "check_against_measurements": "We found no measured level of an identified defect in an amorphous nitride. In HSE06, eleven vertical levels in amorphous oxides were 0.9 eV from measured absorption, photoemission and detrapping energies (root mean square), which misses our bar of 0.6, though an absorption also has the attraction that these leave out. The error in a change was 1.2 eV, against 2.1 for predicting none. HSE06's thermodynamic levels in two silicate glasses failed against redox potentials in melts: under 80% of pairs were in order, and changes were worse than predicting none. A melt compensates each charge and these cells don't, and the errors follow the defect's charge, by about 1 eV for each unit.", "warnings": ["Some of these results are doubtful; see the notes after them."], "definitions": "A level is the Fermi level at which two relaxed charges are equal in energy, whatever barrier lies between them. A vertical level keeps the atoms of its first charge, and has no attraction between electron and hole. Each method's edges are its own highest filled and lowest empty levels of the same cell with nothing added. They can be tail states, and they and the film's own traps can lie on the miscoordinated atoms that a fast quench leaves. U is the level at which a charge gains an electron less that at which it loses one. It is given only at sites where every carrier is on or beside the defect, and the spin on the Nb changes in both steps with no bond between anions made or broken, so its mean needn't be the difference of the mean levels. A carrier counts as spread if under about half of it lies in a sphere of 15 atoms' volume. So small a cell can't hold a shallow, hydrogen-like state. A state with no unpaired electron is spin-restricted. Each method has its own state of each charge, which is the lowest that it found, except that one with a spread carrier has to be 0.7 eV lower to count, and one with a carrier trapped elsewhere 0.5 eV. Charges that weren't tried can be lower, as the film itself can trap further carriers. A bond is any contact within 0.45 Å of the covalent radii's sum that no third atom bridges at over 80°. Formation energies have the Fermi level at the method's own valence edge, and exchange atoms with bcc Nb and Si. They leave out what the glass itself gained, where undoing the defect shows a gain. If the Nb held all the change, its formal valence would be the charge plus 4. An atom's spin or share is that in its Voronoi cell.", "charges_tried": ["+1", "0", "−1"], "site": "6 of 6", "place_angstrom": [6.69, 2.3, 1.39], "bonds_of_the_Si_that_was_there_in_r2scan": "N at 1.57, N at 1.69, N at 1.70 Å", "the_host_cells_atoms_by_number_of_bonds_in_r2scan": {"N": {"2": 1, "3": 19}, "O": {"2": 50}, "Si": {"3": 1, "4": 39}}, "structure_before_relaxing_made_from_the_r2scan_host": {"lattice_angstrom": [[11.639, 0.125, -0.219], [0.125, 11.409, -0.137], [-0.219, -0.137, 11.221]], "positions_angstrom": {"N1": [8.12, 10.41, 4.03], "N2": [9.36, 0.56, 6.52], "N3": [5.11, 6.68, 9.82], "N4": [4.92, 9.62, 1.82], "N5": [10.39, 4.58, 4.05], "N6": [7.69, 3.04, 0.42], "N7": [8.94, 5.2, 1.93], "N8": [-0.1, 7.8, 9.24], "N9": [3.77, 2.01, 8.81], "N10": [6.03, 2.82, 7.15], "N11": [2.62, 10.43, 1.35], "N12": [6.72, 1.04, 2.52], "N13": [0.15, 7.5, 0.45], "N14": [10.82, 1.34, 8.37], "N15": [5.14, 2.8, 1.83], "N16": [5.77, 8.65, 4.25], "N17": [9.09, 8.79, 10.3], "N18": [6.52, 9.17, 8.76], "N19": [7.24, 10.09, 6.27], "N20": [10.32, 3.21, 6.05], "O21": [1.63, 0.79, 9.92], "O22": [9.0, 10.52, 8.47], "O23": [10.14, 2.74, 1.54], "O24": [1.78, 6.83, 2.58], "O25": [3.99, 0.15, 11.02], "O26": [11.39, 1.98, 3.76], "O27": [6.8, 8.66, 0.02], "O28": [10.94, 6.97, 2.81], "O29": [6.47, 1.94, 9.36], "O30": [1.51, 8.33, 7.02], "O31": [6.81, 4.61, 9.1], "O32": [7.72, 3.83, 5.15], "O33": [6.71, 7.11, 2.31], "O34": [9.65, 4.24, 10.77], "O35": [1.25, 3.5, 5.06], "O36": [3.26, 4.7, 9.05], "O37": [4.26, 7.05, 2.67], "O38": [3.21, 3.71, 6.64], "O39": [8.88, 7.87, 1.41], "O40": [0.13, 2.66, 10.81], "O41": [3.54, 6.96, 7.78], "O42": [3.2, 2.75, 0.05], "O43": [8.24, 10.43, 1.23], "O44": [1.72, 5.82, 6.23], "O45": [9.09, 5.71, 6.29], "O46": [4.17, 9.08, 10.32], "O47": [1.31, 2.94, 8.44], "O48": [11.62, 4.85, 1.42], "O49": [5.34, 0.11, 7.84], "O50": [7.44, 6.06, 0.03], "O51": [4.67, 9.39, 6.62], "O52": [8.29, 7.85, 5.11], "O53": [3.16, 5.06, 4.18], "O54": [0.12, 10.09, -0.1], "O55": [5.31, 2.63, 4.48], "O56": [4.01, 0.62, 3.23], "O57": [0.45, 9.22, 2.4], "O58": [0.14, 0.42, 1.9], "O59": [3.25, 4.86, 1.61], "O60": [8.62, 7.87, 7.78], "O61": [3.39, 7.6, 5.29], "O62": [9.38, 0.69, 2.84], "O63": [10.71, 7.83, 6.32], "O64": [7.2, 1.27, 5.3], "O65": [5.22, 4.52, -0.13], "O66": [11.38, 10.12, 7.49], "O67": [0.38, 5.12, 10.25], "O68": [3.37, 9.87, 4.19], "O69": [2.34, 6.84, 10.17], "O70": [8.63, 2.96, 8.0], "Si71": [11.46, 4.39, -0.17], "Si72": [0.51, 1.89, 9.44], "Si73": [4.17, 3.78, 0.84], "Si74": [3.1, 5.95, 2.8], "Si75": [10.68, 1.49, 2.4], "Si76": [2.38, 4.53, 5.5], "Si77": [6.56, 2.73, 5.54], "Si78": [10.83, 8.68, 10.42], "Si79": [4.06, 10.2, 0.36], "Si80": [3.13, 1.33, 10.28], "Si81": [7.97, 6.51, 1.48], "Si82": [9.78, 2.12, 7.2], "Si83": [5.96, 10.03, 7.37], "Si84": [7.32, 9.12, 4.83], "Si85": [7.12, 3.17, 8.47], "Si86": [9.25, 4.4, 5.37], "Si87": [10.52, 5.41, 2.57], "Si88": [3.54, 6.28, 9.24], "Si89": [11.34, 3.29, 4.67], "Si90": [5.46, 8.11, 2.62], "Si91": [0.43, 7.6, 2.13], "Si92": [8.14, 11.36, 5.52], "Si93": [6.05, 5.34, 10.33], "Si94": [9.06, 3.79, 0.85], "Si95": [4.32, 8.9, 5.12], "Si96": [8.29, 9.09, 8.79], "Si97": [2.52, 7.18, 6.57], "Si98": [2.87, 3.36, 8.21], "Si99": [8.32, 9.03, 0.45], "Si100": [0.73, 6.69, 10.3], "Si101": [0.03, 8.41, 7.64], "Si102": [8.13, 11.3, 2.59], "Si103": [9.18, 7.32, 6.36], "Si104": [0.88, 10.41, 1.33], "Si105": [5.59, 8.34, 9.97], "Si106": [10.26, 11.23, 7.73], "Si107": [5.2, 1.7, 3.16], "Si108": [5.31, 1.65, 8.22], "Si109": [3.7, 10.49, 2.74], "Nb110": [6.69, 2.3, 1.39]}}, "gap_in_hse06_ev": 5.7, "gap_in_r2scan_ev": 4.69, "levels": [{"charges": "+1/0", "above_valence_edge_in_hse06_ev": 2.66, "below_conduction_edge_in_hse06_ev": 3.03, "above_valence_edge_in_r2scan_ev": 2.07}, {"charges": "0/−1", "above_valence_edge_in_hse06_ev": 4.79, "below_conduction_edge_in_hse06_ev": 0.91, "above_valence_edge_in_r2scan_ev": 4.08}], "vertical_levels": [{"from_charge": "+1", "to_charge": "0", "above_valence_edge_in_hse06_ev": 3.75, "below_conduction_edge_in_hse06_ev": 1.95}, {"from_charge": "0", "to_charge": "+1", "above_valence_edge_in_hse06_ev": 1.7, "below_conduction_edge_in_hse06_ev": 4.0}, {"from_charge": "0", "to_charge": "−1", "above_valence_edge_in_hse06_ev": 5.69, "below_conduction_edge_in_hse06_ev": 0.01}, {"from_charge": "−1", "to_charge": "0", "above_valence_edge_in_hse06_ev": 3.04, "below_conduction_edge_in_hse06_ev": 2.66}], "u_by_charge_in_hse06_ev": {"0": 2.12}, "states_in_hse06": [{"charge": "+1", "unpaired_electrons": 0, "lowest_of_the_charges_tried_at_fermi_levels": "below 2.66 eV", "formation_energy_in_r2scan_ev": -1.76, "correction_included_in_hse06_ev": 0.49, "bonds_of_the_added_Nb": "N at 1.72, N at 1.97, N at 2.04, O at 2.30, O at 2.68 Å", "unpaired_electrons_tried_in_either_method": [0], "starts": {"HSE06": 1, "r²SCAN": 7}, "largest_force_ev_per_angstrom": 0.024, "relaxed_positions_of_atoms_that_moved_over_0.15_angstrom": {"N6": [7.74, 3.0, 0.61], "N12": [6.6, 0.9, 2.27], "O29": [6.37, 1.98, 9.49], "O49": [5.4, 0.06, 7.98], "O50": [7.34, 5.93, 0.15], "O65": [5.26, 4.29, -0.21], "Nb110": [6.37, 1.97, 0.55]}}, {"charge": "0", "unpaired_electrons": 1, "carriers": "on or beside the defect", "lowest_of_the_charges_tried_at_fermi_levels": "above 2.66 eV and below 4.79 eV", "formation_energy_in_r2scan_ev": 0.31, "bonds_of_the_added_Nb": "N at 1.75, N at 2.06, N at 2.09, O at 2.36, O at 2.71 Å", "atoms_with_most_spin": [{"atom": "Nb110", "spin": 0.84}], "unpaired_electrons_tried_in_either_method": [1], "starts": {"HSE06": 1, "r²SCAN": 8}, "largest_force_ev_per_angstrom": 0.018, "relaxed_positions_of_atoms_that_moved_over_0.15_angstrom": {"N12": [6.63, 0.85, 2.41], "N15": [5.08, 2.68, 1.71], "Nb110": [6.48, 1.74, 0.52]}}, {"charge": "−1", "unpaired_electrons": 2, "carriers": "on or beside the defect", "lowest_of_the_charges_tried_at_fermi_levels": "above 4.79 eV", "formation_energy_in_r2scan_ev": 4.39, "correction_included_in_hse06_ev": 0.16, "bonds_of_the_added_Nb": "N at 1.94, N at 2.07, N at 2.20, O at 2.29 Å", "atoms_with_most_spin": [{"atom": "Nb110", "spin": 1.58}], "other_minima": [{"uncorrected_energy_over_this_in_hse06_ev": 0.1, "unpaired_electrons": 2}, {"uncorrected_energy_over_this_in_hse06_ev": 0.38, "unpaired_electrons": 0}], "unpaired_electrons_tried_in_either_method": [0, 2], "starts": {"HSE06": 3, "r²SCAN": 20}, "largest_force_ev_per_angstrom": 0.051, "relaxed_positions_of_atoms_that_moved_over_0.15_angstrom": {"N3": [5.23, 6.62, 9.92], "N6": [7.36, 3.78, 0.19], "N12": [6.68, 0.98, 2.35], "N15": [5.02, 2.76, 1.75], "O23": [9.73, 2.68, 1.35], "O26": [11.39, 2.23, 3.46], "O27": [6.86, 8.86, 0.04], "O41": [3.62, 7.02, 7.9], "O43": [8.48, 10.56, 1.18], "O44": [1.82, 5.81, 6.36], "O50": [7.54, 6.31, -0.05], "O58": [-0.05, 0.45, 1.79], "O62": [9.36, 0.78, 3.01], "O65": [5.0, 4.66, -0.13], "Si75": [10.52, 1.57, 2.27], "Si88": [3.68, 6.24, 9.32], "Si93": [6.23, 5.12, 10.53], "Si94": [8.9, 4.0, 0.75], "Si107": [5.31, 1.71, 3.01], "Nb110": [6.48, 2.07, 0.46]}}], "notes_on_the_results": {"warnings": ["HSE06 often shares a hole between two O in silica, as at five of our six sites of Al there, where spin resonance finds it on one."]}}